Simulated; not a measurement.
{"formula": "Na2CePuBr8", "space_group": "P2/m", "property": "band gap", "method": {"name": "HSE06, without phonons or spin–orbit coupling", "program": "dft", "known_error": "We have no test on such magnets, and in our tests on four magnetic dioxides of actinides HSE06 missed the measured gap by 0.3 eV on average."}, "notes": ["Whether the gap is direct is judged in the zone of the magnetic cell, which is twice as large as the crystal's primitive cell and folds its bands.", "Spin–orbit coupling, which is left out, splits a partly filled f shell, and may change this gap markedly.", "The remaining notes are on the crystal's structure and ground state.", "A partly filled 5f shell has several states in r²SCAN, and a calculation can end in one that is up to 0.1 eV per atom above the lowest, with another gap and another ranking of the magnetic orders.", "r²SCAN puts the filled 5f levels of plutonium too high and the empty ones too low, so the real gap may be much wider than r²SCAN's, as it was by 1.5 to 2 eV in our tests of three dioxides.", "r²SCAN+U can choose the wrong magnetic order, or give one to a crystal that really has none."], "caution": "The crystal's structure or ground state is in some doubt; see the notes after the results.", "structure": {"cell": {"a": 6.713, "b": 8.818, "c": 7.022, "beta": 92.57}, "sites": [["Na", "2i", 0, 0.253, 0], ["Ce", "1g", 0.5, 0, 0.5], ["Pu", "1h", 0.5, 0.5, 0.5], ["Br", "2m", 0.2358, 0, 0.1684], ["Br", "2n", 0.2384, 0.5, 0.1697], ["Br", "4o", 0.2683, 0.2543, 0.6571]], "relaxed_in": "r²SCAN+U (U = 1 eV on Ce)", "starting_structure": "a calculated one from the Alexandria database"}, "values": {"band_gap_eV": 3.47, "gap_type": "direct", "least_direct_gap_eV": 3.47, "band_gap_with_spin_orbit_eV": null, "sizes_of_the_largest_moments_within_atomic_spheres_μB": {"Pu": 4.79, "Ce": 0.99}}, "ground_state": {"method": "r²SCAN+U", "program": "dft", "energy_above_hull_meV_per_atom": 29, "band_gap_eV": 1.07, "band_gap_with_spin_orbit_eV": 0.88, "magnetic_order": "antiferromagnetic"}, "notes_on_the_results": {"notes": ["HSE06 with spin–orbit coupling isn't set up here for magnets. The change that the coupling makes in r²SCAN+U would leave a gap of 3.29 eV, but what it does to this partly filled shell there needn't hold in HSE06.", "The remaining notes are on the crystal's structure and ground state.", "The ground state's moments on plutonium are the spins alone, without the orbital moments that spin–orbit coupling brings. The real moments on plutonium, and their order, may be quite different, or they may vanish.", "Relaxing the crystal in its magnetic order failed or led to another order, so its structure is not its own minimum."]}, "run_times": {"this_property": ["HSE06 single point with band energies, with its SCF unconverged, 2 runs (24 atoms, 12 k-points, bands at 6 k-points, spin-polarised): 2.5 to 4.4 min each on 32 vCPUs (Intel Xeon).", "PBEsol+U single point, 2 runs (24 atoms, 4 k-points, spin-polarised): 43 s to 4.8 min each on 4 vCPUs (Intel Xeon).", "PBEsol+U search for the lowest filling of the orbitals (24 atoms, 4 k-points, spin-polarised, light settings): 7.8 min on 4 vCPUs (Intel Xeon).", "HSE06 single point with band energies (24 atoms, 12 k-points, bands at 6 k-points, spin-polarised): 41 min on 32 vCPUs (Intel Xeon).", "Together these used 26 vCPU-hours."]}}